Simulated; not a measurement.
{"formula": "Sr2Ir3PdSi4", "space_group": "P-4m2", "property": "relaxed structure and formation energy", "method": {"name": "r²SCAN", "program": "dft", "known_error": "On alloys and other crystals with few anions or none in our tests, it missed measured formation enthalpies by 0.05 eV per atom and volumes by 1.5% on average. Its competing phases and elements may have used any of our builds. Put on one zero, their energies agreed within 0.13 meV per atom in nine of ten, but about one magnetic run in fifty ended in another state."}, "notes": ["A learned potential took the relaxation's first steps, and DFT finished it. No distortion of lower symmetry was looked for, except any that an order of spins or orbitals brings, so the crystal may be unstable against one.", "The values with spin–orbit coupling rest on a further run, with no atom moved. All the others leave it out.", "The hull is built from a list of measured and predicted phases of these elements, in the same method. Most of those were relaxed by a learned potential and then loosely by DFT, which in a few left the potential's cell as it was.", "In our tests the cohesive energies of 22 transition metals missed by 0.4 eV per atom on average, and a compound carries its elements' errors in proportion.", "The states at the Fermi level are averaged over about 0.1 eV.", "A label such as Ir1 counts that element's sites, in the structure's order.", "Our list of phases has no other structure of this formula, so none was compared."], "values": {"formation_energy_eV_per_atom": -0.826, "energy_above_hull_meV_per_atom": 84, "cohesive_energy_eV_per_atom": 5.6, "band_gap_eV": 0.0, "states_at_fermi_level_per_eV_per_atom": 0.59, "unenhanced_sommerfeld_coefficient_mJ_per_K2_per_mol_of_atoms": 1.4, "density_g_per_cm3": 9.05, "volume_Å3_per_atom": 17.8, "magnetic_order": "none", "formation_energy_with_spin_orbit_eV_per_atom": -0.818, "band_gap_with_spin_orbit_eV": 0.0, "states_at_fermi_level_with_spin_orbit_per_eV_per_atom": 0.56, "dimensions_of_bonding": 3, "is_polar": false, "nearest_neighbours_Å": {"Ir–Si": 2.45, "Pd–Si": 2.46, "Sr–Ir": 3.23}, "neighbours": {"Sr": "6 Ir (4 at 3.23 and 2 at 3.29 Å), 8 Si (4 at 3.23 and 4 at 3.25 Å) and 2 Pd at 3.29 Å [1 more Si at 3.78 Å]", "Ir1": "4 Si at 2.46 Å, 4 Pd at 3.00 Å and 4 Sr at 3.29 Å", "Ir2": "5 Si (4 at 2.45 and 1 at 2.47 Å) and 4 Sr at 3.23 Å", "Pd": "4 Si at 2.46 Å, 4 Ir at 3.00 Å and 4 Sr at 3.29 Å", "Si1 and Si2": "4 Ir at 2.45 Å, 4 Si at 3.00 Å and 4 Sr at 3.23 Å", "Si3": "3 Ir (2 at 2.46 and 1 at 2.47 Å), 2 Pd at 2.46 Å and 4 Sr at 3.25 Å [1 more Sr at 3.78 Å]"}, "shortest_distances_of_other_pairs_Å": {"Ir–Ir": 3.88}, "lowest_mixture_of_other_formulas": [{"formula": "SrIr2Si2", "space_group": "I4/mmm", "share_of_atoms": 0.75, "formation_energy_eV_per_atom": -0.959, "structure_is_by_analogy": true}, {"formula": "SrPd2Si2", "space_group": "I4/mmm", "share_of_atoms": 0.25, "formation_energy_eV_per_atom": -0.763, "structure_is_from": "the Materials Project"}], "energy_above_that_mixture_meV_per_atom": 84}, "structure": {"cell": {"a": 4.236, "c": 9.923}, "sites": [["Sr", "2g", 0, 0.5, 0.2538], ["Ir", "1a", 0, 0, 0], ["Ir", "2g", 0, 0.5, 0.6244], ["Pd", "1b", 0.5, 0.5, 0], ["Si", "1c", 0.5, 0.5, 0.5], ["Si", "1d", 0, 0, 0.5], ["Si", "2g", 0, 0.5, 0.8732]], "relaxed_in": "r²SCAN", "before_relaxation": {"source": "a calculated one from the Alexandria database", "space_group": "P-4m2", "cell": {"a": 4.27, "c": 9.951}, "sites": [["Sr", "2g", 0, 0.5, 0.254], ["Ir", "1a", 0, 0, 0], ["Ir", "2g", 0, 0.5, 0.6229], ["Pd", "1b", 0.5, 0.5, 0], ["Si", "1c", 0.5, 0.5, 0.5], ["Si", "1d", 0, 0, 0.5], ["Si", "2g", 0, 0.5, 0.873]]}}, "notes_on_the_results": {"notes": ["The formation energy is relative to fcc Sr (ferromagnetic in r²SCAN, unlike the real metal; the moments lower that metal by about 8 meV per Sr atom), fcc Ir, fcc Pd (ferromagnetic in r²SCAN, unlike the real metal; the moments lower that metal by about 10 meV per Pd atom) and diamond Si.", "No lower state came from starting with parallel or opposed spins."]}, "run_times": {"relaxation_and_ground_state": ["The learned potential PET-MAD, first guess at the structure, which DFT may not use (10 atoms): 15 s on 4 vCPUs (AMD EPYC).", "r²SCAN single point, 8 runs (10 atoms): from 11 s (196 k-points, light settings) to 26 s (486 k-points) on 4 vCPUs (AMD EPYC), summing to 2.3 min.", "r²SCAN single point, 3 runs (20 atoms, spin-polarised, light settings): from 16 s (100 k-points) to 24 s (128 k-points) on 16 vCPUs (AMD EPYC), summing to 57 s.", "r²SCAN relaxation (10 atoms, 256 k-points, 5 steps): 13 s on 16 vCPUs (AMD EPYC).", "r²SCAN single point with band energies (10 atoms, 256 k-points, bands at 126 k-points): 12 s on 16 vCPUs (AMD EPYC).", "r²SCAN single point with density of states (10 atoms, 147 k-points, 1,176-point k-mesh for the density of states): 24 s on 4 vCPUs (AMD EPYC).", "r²SCAN+SOC single point with density of states (10 atoms, 147 k-points, 1,176-point k-mesh for the density of states): 29 s on 16 vCPUs (AMD EPYC).", "Together these used 41 vCPU-minutes."]}}